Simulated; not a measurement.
{"formula": "BaNiCr2O8", "space_group": "R-3", "property": "dielectric response", "method": {"name": "r²SCAN+U (U = 2.4 eV on Ni and 1 eV on Cr) finite displacements for the vibrations and the Born charges, by forces and Berry phases, and HSE06 perturbation theory for the electronic permittivity, at 0 K, in its magnetic order", "program": "dft", "known_error": "In our tests of this method on magnetic insulators in which HSE06 gave a value, most of them with a U, the electronic permittivity was typically 5% from the measured one (12 crystals, whose mean errors reached 10%), and the static one typically 7% (15, many measured at room temperature, whose mean errors reached 21%)."}, "notes": ["Perturbation theory here doesn't take r²SCAN with spin, so the electronic permittivity is HSE06's, on the same structure.", "The indices and the reflectance, at normal incidence, hold well below the gap and above the vibrations, and the polarisability is by Clausius and Mossotti's relation. A single permittivity is a mean over directions, and the single index and the reflectance follow from the mean electronic permittivity. The principal indices are listed lowest first, and the birefringence is their spread.", "Tensors have x along a and y in the plane of a and b, and a Born tensor is that of the atom at its site's listed position, with a row for each direction of the field. An element's sites are numbered in the structure's order.", "The listed frequencies are harmonic, at Γ and transverse, with each degenerate set given once. Stability away from Γ wasn't calculated.", "The remaining notes are on the crystal's structure and ground state.", "In our tests on oxides of divalent Mn or Ni, the gap in r²SCAN with a U was mostly too narrow, by up to 1.8 eV.", "r²SCAN+U can choose the wrong magnetic order, or give one to a crystal that really has none."], "caution": "The crystal's structure or ground state is in some doubt; see the notes after the results.", "structure": {"cell": {"a": 5.009, "c": 21.837}, "sites": [["Ba", "3a", 0, 0, 0], ["Ni", "3b", 0, 0, 0.5], ["Cr", "6c", 0, 0, 0.2427], ["O", "6c", 0, 0, 0.318], ["O", "18f", 0.0106, 0.3618, 0.8879]], "relaxed_in": "r²SCAN+U (U = 2.4 eV on Ni and 1 eV on Cr)", "starting_structure": "a calculated one from the Alexandria database"}, "values": {"static_permittivity": 8.66, "electronic_permittivity": 3.91, "ionic_permittivity": 4.75, "refractive_index": 1.98, "principal_refractive_indices": [1.922, 2.004, 2.004], "birefringence": 0.083, "reflectance_below_the_gap": 0.108, "electronic_polarisability_Å3_per_formula_unit": 18.6, "static_permittivity_tensor": [[9.12, 0, 0], [0, 9.12, 0], [0, 0, 7.72]], "electronic_permittivity_tensor": [[4.02, 0, 0], [0, 4.02, 0], [0, 0, 3.69]], "born_charges_e": [{"site": "Ba", "mean": 2.74, "tensor": [[2.88, 0.19, 0], [-0.19, 2.88, 0], [0, 0, 2.48]]}, {"site": "Ni", "mean": 2.46, "tensor": [[2.52, -0.74, 0], [0.74, 2.52, 0], [0, 0, 2.34]]}, {"site": "Cr", "mean": 3.36, "tensor": [[3.47, 0.38, 0], [-0.38, 3.47, 0], [0, 0, 3.13]]}, {"site": "O1", "mean": -1.52, "tensor": [[-0.91, -0.01, 0], [0.01, -0.91, 0], [0, 0, -2.73]]}, {"site": "O2", "mean": -1.48, "tensor": [[-1.51, -1.06, -0.61], [-0.99, -1.99, -0.42], [-0.51, -0.37, -0.93]]}], "infrared_active_frequencies_cm-1": [93, 97, 153, 204, 236, 296, 367, 402, 439, 895, 905, 906], "permittivity_that_each_adds": [1.76, 0.83, 0.16, 0.15, 0.88, 0.07, 0.02, 0.07, 0.06, 0.21, 0.51, 0.0], "other_optical_frequencies_cm-1": [131, 177, 194, 291, 385, 398, 429, 902, 905, 951], "highest_polar_longitudinal_frequency_cm-1": 990}, "ground_state": {"method": "r²SCAN+U", "program": "dft", "energy_above_hull_meV_per_atom": 31, "magnetic_order": "ferromagnetic", "kind_of_order_is_decided_in_this_method": false}, "notes_on_the_results": {"notes": ["Of the 4.75 that the ions add to the mean permittivity, 1.76 comes from the vibration at 93 cm⁻¹ (kinetic energy 65% Ba, 15% O and 11% Ni), 0.88 from that at 236 cm⁻¹ (66% Ni, 24% O and 11% Cr) and 0.83 from that at 97 cm⁻¹ (67% Ba and 17% O). The polar vibrations' mean frequency, weighted by what each adds and taken over inverse squares, is 122 cm⁻¹.", "The lowest optical vibration's kinetic energy is 65% Ba, 15% O and 11% Ni, and the highest one's 69% O and 31% Cr.", "The structure's symmetry forbids piezoelectricity.", "For comparison, the crystal was relaxed again and calculated wholly in PBEsol, with a U of 2.8 eV on Cr and 6.2 eV on Ni. Its volume there is 1.6% smaller. Its gap on the k-mesh is then 2.54 eV. That gives a mean electronic permittivity of 4.38 and a static one of 9.77, with the lowest vibration at 89 cm⁻¹. That relaxation, and any run in PBEsol with phonons or Berry phases, count in this record's times, but not in its values.", "The remaining notes are on the crystal's structure and ground state.", "The magnetic order is undecided, since the lowest states are too close to rank with confidence."]}, "run_times": {"this_property": ["r²SCAN+U finite-difference Γ-point phonons with their ground state (12 atoms, 81 k-points, spin-polarised): 89 s on 16 vCPUs (Intel Xeon).", "r²SCAN+U single point with Berry-phase polarisation, 13 runs (12 atoms, 6×6×6 k-mesh, spin-polarised): 11 to 50 s each on 16 vCPUs, summing to 4.9 min.", "HSE06 single point (12 atoms, 32 k-points, spin-polarised): 16 s on 16 vCPUs (AMD EPYC).", "HSE06 DFPT permittivity and Born charges with their ground state (12 atoms, 32 k-points, further k-points of its own for the field's response, spin-polarised): 2.4 min on 16 vCPUs (AMD EPYC).", "PBEsol+U single point, 2 runs (12 atoms, spin-polarised): 11 s (81 k-points) and 21 s (256 k-points) on 4 vCPUs (AMD EPYC).", "PBEsol+U relaxation (12 atoms, 81 k-points, spin-polarised, 6 steps): 15 s on 4 vCPUs (AMD EPYC).", "PBEsol+U single point with band energies, 2 runs (12 atoms, 256 k-points, spin-polarised): 14 s (bands at 80 k-points) and 15 s (bands at 77 k-points) on 16 vCPUs (AMD EPYC).", "PBEsol+U DFPT Γ-point phonons, permittivity and Born charges with their ground state (12 atoms, 108 k-points, further k-points of its own for the field's response, spin-polarised): 33 s on 16 vCPUs (AMD EPYC).", "Together these used 2.7 vCPU-hours."]}}